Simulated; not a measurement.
{"material": "amorphous La₅₉Si₄₁ oxide", "family": "amorphous high-κ oxides", "design": {"base": "La", "second": "Si", "second_percent": 41, "third": null, "third_percent": 0, "fourth": null, "fourth_percent": 0, "nitrogen": 0}, "nominal_atomic_percent": {"La": 21.81, "O": 63.03, "Si": 15.16}, "method": "One cell of this glass, which learned potentials quenched from the melt and DFT then relaxed. One cell's values scatter about the glass's. Springs kept the hot anions from pairing. So fast a quench leaves more disorder than a real glass has, and the composition may really crystallise or unmix. VASP then calculated the cells in r²SCAN+rVV10 at one k-point, without spin. A cell counts as relaxed if no force is over 0.15 eV/Å. A learned potential proposes how the ions follow a strain or a field, and directions in which it slides are pinned. That can leave one cell's modulus a fifth too high. The moduli are Voigt's averages, an upper bound. Neighbours are counted within 1.32 times the cation's usual distance to its three nearest anions, and their means are over the cations. The mean bond length averages each kind of bond's median. The formation energy is from the elements' crystals and molecules, whose runs had their own cutoff and k-meshes, with no correction. The electrons' responses are plain r²SCAN's. The spectrum is of independent electrons on a finer mesh, with the empty bands raised by HSE06's shift. Tauc's line is fitted where α is 30,000 to 200,000 per cm, and no gap is given where it ends well below the cells' lowest transitions. The index is at 633 nm, from ε∞ in a finite field, with that spectrum's dispersion.", "check_against_measurements": {"summary": "Against measurements on dense films and bulk glasses of oxides and oxynitrides, this method's mean error, and its root-mean-square error in a change, were: density 1% low and 5% (45 cases); Young's modulus 18% low and 21% (29 cases); index 1% high and 3% (34 cases); dielectric constant κ 3% low and 37% (76 cases); Tauc gap 13% low and 23% (31 cases, and 1 with no value). Over amorphous materials of all sorts, they were 1% high and 2% for 50 bond lengths, and 1% high and 13% for 53 coordination numbers. No formation energy or thermal conductivity was compared.", "properties": {"density": {"bar": "met", "least_change_taken_as_resolved": "12%"}, "Young's modulus": {"bar": "missed, with an error in a change of 21% (23% among films), against a bar of 11% and 64% for predicting no change", "least_change_taken_as_resolved": "26%"}, "refractive index": {"bar": "missed, with an error in a change of 4.1% among films, against a bar of 3.5% and 19% for predicting no change", "least_change_taken_as_resolved": "7%"}, "dielectric constant κ": {"bar": "missed, with an error in a change of 37% (45% among films), against a bar of 15% and 90% for predicting no change", "least_change_taken_as_resolved": "57%"}, "Tauc gap": {"bar": "missed, with an error in a change of 23%, against a bar of 9% and 39% for predicting no change", "least_change_taken_as_resolved": "26%"}, "mean bond length": {"bar": "missed, with an error in a change of 2.7% among films, against a bar of 2% and 22% for predicting no change", "least_change_taken_as_resolved": "4%"}, "mean coordination number": {"bar": "missed, with an error in a change of 13% (15% among films), against a bar of 10% and 69% for predicting no change", "least_change_taken_as_resolved": "17%"}}}, "atoms_in_the_cell": {"La": 22, "O": 65, "Si": 16}, "density_g_per_cm3": 5.067, "youngs_modulus_gpa": 82.843, "mean_coordination": 5.921, "mean_bond_length_angstrom": 2.269, "formation_energy_ev_per_atom": -3.492, "static_dielectric_constant": 16.272, "refractive_index": 1.874, "tauc_gap_ev": 5.925, "bulk_modulus_gpa": 70.473, "shear_modulus_gpa": 31.763, "electronic_dielectric_constant": 3.433, "hse06_gap_between_levels_at_gamma_ev": 5.477, "failures": [], "structure_from_the_learned_potential": {"cubic_cell_side_angstrom": 11.453, "positions_angstrom": {"La": [[2.213, 6.944, 3.139], [6.355, 0.693, 8.305], [5.866, 9.784, 3.027], [2.049, 7.512, 8.947], [9.977, 5.805, 8.77], [10.269, 1.886, 8.793], [4.314, 6.596, 0.385], [10.804, 4.529, 2.391], [1.517, 3.569, 5.846], [5.543, 5.687, 8.631], [8.879, 1.247, 4.689], [4.531, 1.523, 0.854], [11.354, 7.488, 0.518], [2.229, 11.149, 9.523], [7.803, 7.328, 0.356], [1.681, 4.166, 10.548], [8.076, 3.674, 10.901], [4.954, 2.628, 5.232], [3.951, 9.55, 6.489], [8.044, 0.002, 0.25], [6.139, 6.18, 3.978], [10.768, 7.799, 5.287]], "O": [[3.648, 4.784, 5.735], [6.887, 2.26, 6.627], [1.842, 0.148, 3.003], [3.82, 7.009, 7.346], [4.229, 2.812, 2.923], [6.965, 2.355, 1.151], [3.852, 8.778, 1.94], [9.3, 9.245, 1.251], [2.701, 1.804, 4.917], [0.411, 2.978, 0.997], [6.833, 2.107, 3.821], [9.625, 6.026, 6.26], [10.928, 3.956, 7.237], [1.952, 4.372, 3.19], [3.759, 1.642, 9.955], [3.092, 11.062, 0.453], [9.581, 5.819, 0.704], [6.391, 7.657, 2.159], [9.096, 2.724, 2.772], [1.393, 9.403, 1.597], [6.376, 4.761, 6.051], [1.774, 10.88, 5.495], [9.122, 8.5, 3.871], [7.867, 4.36, 8.217], [3.342, 3.807, 0.783], [3.505, 5.774, 9.884], [5.966, 11.136, 1.223], [2.418, 3.315, 8.279], [11.274, 1.35, 5.356], [10.204, 3.822, 9.89], [6.525, 8.265, 5.183], [9.543, 7.921, 10.061], [0.703, 0.613, 7.723], [6.622, 5.503, 10.798], [2.93, 8.624, 10.941], [9.779, 1.587, 11.384], [9.933, 10.275, 8.757], [7.154, 10.191, 9.802], [1.634, 6.468, 5.822], [0.127, 0.235, 1.08], [6.455, 8.352, 7.87], [3.921, 7.353, 4.838], [11.009, 4.336, 4.69], [4.102, 11.04, 4.356], [0.407, 9.193, 10.157], [8.762, 3.579, 5.783], [4.766, 10.12, 8.805], [11.394, 6.883, 3.105], [8.634, 9.173, 6.669], [7.77, 1.602, 9.818], [0.703, 1.537, 10.316], [4.119, 1.39, 7.361], [4.213, 5.497, 2.612], [0.483, 6.101, 9.968], [1.881, 6.331, 0.955], [8.356, 10.917, 3.038], [5.75, 7.96, 10.313], [6.333, 10.537, 6.399], [11.044, 7.967, 7.926], [2.278, 9.557, 7.867], [8.856, 0.431, 7.085], [10.949, 10.231, 3.168], [5.134, 3.426, 8.621], [10.8, 10.339, 6.194], [7.212, 4.574, 2.667]], "Si": [[9.505, 10.436, 7.204], [3.264, 6.353, 5.964], [7.432, 3.78, 6.774], [7.472, 2.988, 2.593], [10.078, 4.511, 5.965], [9.392, 9.667, 2.823], [0.459, 0.141, 6.214], [3.355, 4.087, 2.4], [7.007, 9.068, 6.472], [0.71, 10.763, 2.228], [11.35, 1.637, 0.278], [2.928, 9.506, 0.831], [2.654, 0.295, 4.394], [10.597, 8.845, 9.225], [5.996, 9.177, 9.301], [3.806, 2.504, 8.538]]}}, "structure_relaxed_by_dft": {"cubic_cell_side_angstrom": 11.421, "positions_angstrom": {"La": [[2.191, 6.919, 3.132], [6.331, 0.698, 8.295], [5.84, 9.745, 3.029], [2.046, 7.496, 8.903], [9.94, 5.793, 8.779], [10.267, 1.888, 8.742], [4.3, 6.556, 0.391], [10.792, 4.528, 2.372], [1.503, 3.581, 5.794], [5.533, 5.667, 8.593], [8.878, 1.237, 4.666], [4.515, 1.515, 0.863], [11.332, 7.482, 0.504], [2.244, 11.126, 9.472], [7.783, 7.306, 0.353], [1.68, 4.14, 10.504], [8.07, 3.655, 10.894], [4.946, 2.632, 5.246], [3.967, 9.549, 6.469], [8.031, 0.006, 0.275], [6.111, 6.168, 3.976], [10.729, 7.771, 5.289]], "O": [[3.652, 4.8, 5.694], [6.877, 2.234, 6.607], [1.837, 0.163, 2.979], [3.836, 7.012, 7.322], [4.215, 2.786, 2.927], [6.93, 2.355, 1.161], [3.821, 8.732, 1.945], [9.27, 9.208, 1.258], [2.695, 1.805, 4.917], [0.42, 2.959, 0.999], [6.823, 2.121, 3.831], [9.549, 6.026, 6.283], [10.915, 3.964, 7.225], [1.928, 4.339, 3.2], [3.772, 1.678, 9.929], [3.086, 11.018, 0.437], [9.563, 5.792, 0.668], [6.362, 7.629, 2.136], [9.085, 2.732, 2.74], [1.376, 9.371, 1.599], [6.378, 4.749, 6.017], [1.776, 10.837, 5.456], [9.072, 8.434, 3.875], [7.858, 4.336, 8.203], [3.324, 3.788, 0.785], [3.511, 5.733, 9.844], [5.954, 11.102, 1.242], [2.38, 3.283, 8.221], [11.256, 1.364, 5.319], [10.222, 3.811, 9.867], [6.489, 8.223, 5.189], [9.511, 7.909, 10.034], [0.711, 0.616, 7.687], [6.622, 5.475, 10.746], [2.896, 8.557, 10.915], [9.746, 1.596, 11.33], [9.899, 10.27, 8.735], [7.143, 10.148, 9.822], [1.624, 6.48, 5.822], [0.07, 0.225, 1.104], [6.45, 8.327, 7.871], [3.891, 7.383, 4.81], [10.971, 4.415, 4.678], [4.111, 11.024, 4.322], [0.41, 9.188, 10.133], [8.761, 3.549, 5.777], [4.749, 10.097, 8.801], [11.357, 6.895, 3.071], [8.622, 9.144, 6.647], [7.712, 1.604, 9.815], [0.713, 1.507, 10.289], [4.074, 1.306, 7.345], [4.19, 5.471, 2.623], [0.499, 6.082, 9.917], [1.845, 6.257, 0.959], [8.318, 10.864, 3.065], [5.716, 7.921, 10.298], [6.333, 10.509, 6.389], [11.014, 7.956, 7.899], [2.275, 9.536, 7.824], [8.844, 0.453, 7.052], [10.911, 10.182, 3.198], [5.101, 3.414, 8.455], [10.775, 10.31, 6.158], [7.205, 4.586, 2.666]], "Si": [[9.484, 10.418, 7.174], [3.261, 6.366, 5.942], [7.421, 3.755, 6.754], [7.454, 2.994, 2.597], [10.045, 4.525, 5.967], [9.355, 9.612, 2.84], [0.468, 0.144, 6.175], [3.334, 4.059, 2.407], [6.997, 9.033, 6.464], [0.689, 10.727, 2.24], [11.314, 1.622, 0.279], [2.907, 9.466, 0.827], [2.656, 0.305, 4.369], [10.565, 8.838, 9.198], [5.978, 9.15, 9.3], [3.776, 2.48, 8.473]]}}, "run_times": ["melt and quench on the learned potential PET-MAD-S 1.6 (with VASP's single points, to correct its pressure), 6 runs (100 to 103 atoms): 7,327 to 8,605 s each on 4 vCPUs (AMD EPYC).", "r²SCAN+rVV10 relaxation in VASP, 6 runs (100 to 103 atoms): 438 to 1,189 s each on 16 vCPUs (AMD EPYC, Intel Xeon).", "r²SCAN response to a field in VASP, 4 runs (100 to 103 atoms): 1,656 to 3,093 s each on 16 vCPUs (AMD EPYC, Intel Xeon).", "r²SCAN+rVV10 force constants in VASP, 4 runs (100 to 103 atoms): 832 to 1,421 s each on 16 vCPUs (AMD EPYC, Intel Xeon).", "r²SCAN+rVV10 elastic constants in VASP, 6 runs (100 to 103 atoms): 1,358 to 1,958 s each on 16 vCPUs (AMD EPYC, Intel Xeon).", "HSE06 levels in VASP, 4 runs (100 to 103 atoms): 349 to 474 s each on 16 vCPUs (AMD EPYC).", "r²SCAN optical spectrum in VASP, 4 runs (100 to 103 atoms): 1,130 to 1,817 s each on 16 vCPUs (AMD EPYC)."]}